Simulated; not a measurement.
{"film": "amorphous SnO₂", "defect": "one added H", "series": "Added H atoms in amorphous SnO₂, from site to site", "method": "Plane-wave PAW DFT in our DFT code, at the one k-point (¼, ¼, ¼) and at the film's own fixed lattice. r²SCAN found the structures, with the middle of a smooth cutoff at 330 eV in the searches and then at 540 eV. HSE06, DD-PBE0 and HISS are single points at those structures, at 510 eV. DD-PBE0 has 1/ε∞ = 0.259 of exact exchange, by the film's calculated ε∞, and HISS is a double range-separated hybrid. An even number of electrons was relaxed without spin, and then tested for a lower magnetic state in r²SCAN, but in the hybrids only at saddles with a narrow gap. \"HSE06, relaxed\" is no single point, but has each structure converged again in HSE06. At each charge DFT relaxed starting structures about the site, and for a full shell that stayed there a learned potential proposed more. The lowest form at the site was taken, which needn't be the lowest in the cell. Where hops were searched, it then settled, step by step, into any lower minimum that it reaches with its electrons kept, either over less than 0.2 eV or, if that minimum is no hop away, by a way no higher than its lowest hop. Values are for the settled form unless they say otherwise. H was searched throughout one sphere, of radius 3.5 Å about an O, so its forms lie at different places. At +1 it's a hydroxyl. At −1 it was searched as H⁻ on metal, and separately as a hydroxyl beside two electrons that metals trap within 4.2 Å of the H, and a level takes the lower of those in each method unless it says otherwise. That second search mostly began by drawing two metals together as the O between them made way, or by making room for a lone pair on any Sn, Sb or Ge. It had no learned potential, hops or settling, so how fast its form arises is unknown, and charge 0 wasn't started from it. A formation energy has the Fermi level at the conduction edge, counts O from ½O₂ and H from ½H₂ at rest, and has Kumagai and Oba's correction for a charge's images. A level (q/q′) is the Fermi level at which those charges tie. Levels are counted from the same method's conduction edge in the perfect cell, with its atoms at rest, so a negative one is in the gap and a positive one in the band. That edge is at Γ, from a 2×2×2 mesh. Electrons that spread over more than a quarter of the atoms are the band's, and give no value. Atoms' shares and charges, lengths and harmonic wavenumbers are r²SCAN's. A free energy adds the ideal gas and three modes for each atom that comes or goes, and no other change in the film's vibrations or edges. To see whether the glass itself had relaxed, each full shell's form was undone, with any missing O put back in the best of up to 25 holes. A form one hop away wasn't, and may include such a gain. It's the end of one of the lowest few hops, and others may end lower. A metal counts as bonded to O and to H within 2.6 and 2.35 Å for Sn. A bond to O is broken or made if it passes that by 0.15 Å on both sides. Coordinates are in Å from the O, the vacant site, the H or the middle of two H.", "film's_making": "The film is modelled by 6 cubic and periodic cells of 156 atoms, with no surface and no hydrogen of their own. They're fully oxidised (Sn at +4), so no cation dopes them, and they have no carriers. A learned potential cooled each from a melt, at 30 K/ps from 1,900 to 700 K, at no pressure. r²SCAN relaxed the cells to zero pressure, though a cube keeps a shear stress, mostly of 1 to 2 GPa, and aged them: it put a vacancy (neutral, and +2) or a proton at each O, or a hydride beside each metal atom, relaxed, undid that and relaxed again, and kept forms that were over 0.04 eV lower with no O–O or metal–metal bond. A wider search can still find lower ones. A sputtered or ALD film isn't made so, and its structure may differ.", "known_errors": "A random sample of defects was repeated, across some tens of amorphous oxides of In or Sn with various other cations. At the same structures, 34 r²SCAN levels differed in VASP by 0.03 eV, and 70 formation energies by 0.05 (root mean squares; 2 and 4% of the gap). From each method's conduction edge, 136 levels lay on average 0.53 eV higher in r²SCAN than in the RPA with G₀W₀'s edge, and 0.38 higher in HSE06 (20 and 14% of G₀W₀'s gap). DD-PBE0's and HISS's differed from the RPA's by 2 and 4% of it (root mean squares), though their gaps are 19 and 23% wider. None of those was a one-electron level, or that of a hydroxyl's own search. At 16 sites in ten oxides with other cations than In, Ga and Zn, about 50% more starts were added to r²SCAN's search for a hydroxyl at −1. Fourteen kept their energy within 0.05 eV. One came out 0.09 eV higher, and one 0.74 lower, which lowers its level by about a third of r²SCAN's gap. The following tests are of the same methods in amorphous In–Ga–Zn oxides. At 34 sites r²SCAN's search was repeated with twice the effort and another seed. Of their 60 forms, 49 kept their energy within 0.05 eV. Seven came out lower, by up to 0.4 eV (about 30% of r²SCAN's gap), and four higher, by up to 0.75. Forms in five compositions were relaxed again in cells eight times as large, in r²SCAN at the lower cutoff and with no new search. Some bare vacancies then gave their electrons to the band, and fell by 0.4 to 1.5 eV (30% of r²SCAN's gap or more), so the small cell can hold forms that a film wouldn't. They were all three neutral ones whose filled level lay within 0.3 eV of the conduction edge, three of 13 from there to 0.7, and seven of nine at +1 within 0.6, but none of 13 deeper forms. With electrons kept at the defect, 39 levels moved by 0.05 eV (root mean square; 4% of that gap), and 81 formation energies by 0.06, but 20 others, in which more than five atoms move over 0.5 Å, by 0.18 (15%). Those tests were made before the hydroxyl was searched at −1. With about twice the starts its energy stayed within 0.05 eV at 17 of 24 sites, fell at six, by up to 0.3 eV (about 25% of r²SCAN's gap), and rose at one, by 0.4. A site then also starts from the whole cell's other minima, which lowered about one in eight, by a median of 0.3 eV and up to 1.2. Others may be missed by as much. In cells eight times as large, 20 forms with two electrons trapped beside one H were relaxed again too. Five of the nine whose filled level lay over r²SCAN's conduction edge or within 0.3 eV of it gave them to the band, but none of 11 deeper ones. With their electrons kept, their levels moved by 0.05 eV (root mean square; 3% of r²SCAN's gap). With the hydroxyl, 13 r²SCAN levels differed in VASP by 0.02 eV (2% of the gap), and 11 lay on average 0.57 eV over the RPA's, HSE06's 0.36 over, DD-PBE0's 0.04 under and HISS's 0.06 over (19, 12, 1 and 2% of G₀W₀'s gap). The correction for images puts its whole charge at the H, which by a model of two point charges lowers its level by about 0.02 eV.", "lab_check": "Nothing that this method gives for defects in this film has been checked against measurements. Against six measured amorphous oxides with Sn or Mg, HSE06's gaps were on average 31% too narrow, and HISS's and DD-PBE0's 12 and 15% off (root mean squares). What follows is of the same method in oxides of In, Ga and Zn alone. We found no measured thermodynamic level or formation energy of this defect in an amorphous film, so those and their trends with composition are unchecked. r²SCAN and HSE06 make H a shallow donor in crystalline ZnO, In₂O₃ and β-Ga₂O₃, as H or muonium is observed to be, while DD-PBE0 and HISS put its (+1/−1) level 0.3 eV under β-Ga₂O₃'s conduction edge. In dense amorphous InGaZnO₄ each method makes the lowest H⁺ stabler than the lowest H⁻ up to the conduction edge, in all eight cells, and in HSE06 no neutral atom was stable at any of 58 sites, as measured carriers and muons imply. A hydroxyl beside two trapped electrons, which was searched after that check, is stabler than the cell's lowest H⁺ at the edge in one of them in DD-PBE0 and HISS, and in none in r²SCAN or HSE06. With no bar set, H⁻'s filled level there (at the 50 or so sites where it stood out from the valence band) was on average 27% shallower in HSE06 than a measured state that grows with H but may be OH's, and 3 to 6% deeper in HISS and DD-PBE0. Five of hydrogen's harmonic wavenumbers in crystalline ZnO and In₂O₃ were 5.3% from measured ones in r²SCAN (root mean square, with the stretches' anharmonicity taken out), which just misses our bar of 5%. HSE06's gap of amorphous InGaZnO₄ is 21% under measured ones, and DD-PBE0's and HISS's are 8 to 9% over.", "cell": {"atoms": "Sn52 O104", "side_Å": 12.75, "film's_density_g/cm³": 6.41}, "site": "cell 6, site 119, an O that was chosen at random, apart from its cell's others", "cell's_gap_eV": {"r²SCAN": 1.06, "HSE06": 2.06, "DD-PBE0": 2.85, "HISS": 2.99, "HSE06, relaxed": 2.14}, "calculated_static_permittivity_in_the_correction": 13.4, "charges": [{"charge": "+1", "starting_structures": "59, of which 7 went to another place or bonding", "hydrogen_is": "a hydroxyl", "hydrogen": [{"nearest_O_Å": 0.983, "next_O_Å": 1.95, "between_those_O_Å": 2.88, "nearest_O's_metals": "Sn at 2.18 Å (6 O), Sn at 2.43 Å (6 O), Sn at 2.48 Å (6 O)", "Bader_charge_e": 0.62}], "from_the_chosen_site_Å": 3.43, "film's_change": {"furthest_move": "O by 0.76 Å", "move_over_0.5_Å": "1 O and 1 Sn", "bonds_broken": "1 Sn–O", "bonds_made": "1 Sn–O"}, "atoms_within_3.5_Å_xyz": "H 0.00 0.00 0.00; O 0.67 -0.34 -0.64; O -1.67 0.09 1.00; O -1.83 -0.06 -1.87; Sn 2.57 0.72 -0.73; O 2.08 1.49 1.06; Sn -0.65 -1.70 -2.25; O -0.37 2.40 1.65; O 0.75 -2.46 1.55; Sn 2.02 -2.23 0.05; Sn -2.90 -0.80 -0.24; O -1.72 -2.47 -0.74; Sn -1.21 0.92 2.74; O -0.69 2.86 -1.15; O 3.01 -0.75 1.01; O 0.97 -2.82 -1.66; O 0.47 -0.20 3.44", "H's_wavenumbers_cm⁻¹": [3418, 1050, 815], "formation_energy_eV": {"r²SCAN": -1.86, "HSE06": -1.68, "DD-PBE0": -1.34, "HISS": -1.36, "HSE06, relaxed": -1.6}, "of_which_the_images'_correction_in_r²SCAN_eV": 0.08, "to_add_for_a_free_energy_eV": {"for its H, against 0.05 bar of H₂": {"100 °C": 0.44}}}, {"charge": "0", "searched_without": "any start from the hydroxyl beside trapped electrons, which with one electron may be a form too, and the lowest", "starting_structures": "2, of which 1 trapped their charge elsewhere in the film and 1 gave electrons to the conduction band", "no_form": "r²SCAN found none here, and the hybrids weren't tried."}, {"charge": "−1", "searched_as": "H⁻ on metal", "starting_structures": "45, of which 21 gave electrons to the conduction band and 3 went to another place or bonding", "hydrogen_is": "a hydroxyl", "hydrogen": [{"nearest_O_Å": 0.982, "next_O_Å": 2.57, "between_those_O_Å": 2.79, "nearest_O's_metals": "Sn at 2.01 Å (6 O)", "Bader_charge_e": 0.54}], "trapped_electrons": {"of_the_highest_filled_level": "Sn with 5 O has 26% (and gains 0.88 e)"}, "from_the_chosen_site_Å": 3.0, "film's_change": {"furthest_move": "Sn by 1.52 Å", "move_over_0.5_Å": "3 Sn and 2 O", "bonds_broken": "5 Sn–O", "bonds_made": "2 Sn–O"}, "atoms_within_3.5_Å_xyz": "H 0.00 0.00 0.00; O -0.95 -0.12 -0.22; Sn 2.33 -0.68 -0.54; Sn -2.05 0.97 1.07; O -0.41 2.33 1.00; O -0.08 -1.27 -2.39; Sn -0.49 -2.61 -1.04; O 2.39 1.75 0.12; Sn -1.06 0.37 -2.77; O 1.53 -2.75 -0.66; O -1.00 -3.02 0.88; O -0.89 2.29 -2.34; Sn 0.99 3.27 -0.13; O 2.40 0.80 -2.30; O -2.16 -0.63 2.61", "H's_wavenumbers_cm⁻¹": [3365, 957, 628], "trapped_electrons'_Kohn–Sham_level_eV": {"r²SCAN": 0.03, "HSE06": -0.38, "DD-PBE0": -1.07, "HISS": -0.74, "HSE06, relaxed": -0.67}, "formation_energy_eV": {"r²SCAN": 0.49, "HSE06": 0.24, "DD-PBE0": -0.09, "HISS": -0.07, "HSE06, relaxed": 0.15}, "of_which_the_images'_correction_in_r²SCAN_eV": 0.06, "to_add_for_a_free_energy_eV": {"for its H, against 0.05 bar of H₂": {"100 °C": 0.42}}}, {"charge": "−1", "searched_as": "a hydroxyl beside two trapped electrons", "starting_structures": "123, of which 65 gave electrons to the conduction band, 15 went to another place or bonding and 15 trapped their charge elsewhere in the film", "hydrogen_is": "a hydroxyl", "hydrogen": [{"nearest_O_Å": 0.973, "next_O_Å": 2.16, "between_those_O_Å": 2.84, "nearest_O's_metals": "Sn at 2.12 Å (6 O), Sn at 2.19 Å (5 O)", "Bader_charge_e": 0.61}], "trapped_electrons": {"of_the_highest_filled_level": "Sn with 4 O has 13% (and gains 0.67 e), Sn with 5 O has 9% (and gains 0.41 e)", "closest_of_those_metals": "Sn–Sn at 2.81 Å, against 3.30 in the perfect film"}, "from_the_chosen_site_Å": 2.79, "film's_change": {"furthest_move": "O by 1.77 Å", "move_over_0.5_Å": "3 O and 2 Sn", "bonds_broken": "4 Sn–O", "bonds_made": "3 Sn–O"}, "atoms_within_3.5_Å_xyz": "H 0.00 0.00 0.00; O 0.84 0.18 0.46; O -1.29 -1.69 0.34; O -1.49 0.68 -1.64; Sn 0.77 -1.20 2.16; Sn 2.34 0.91 -0.84; O 1.29 0.28 -2.50; Sn -2.67 -1.18 -1.08; O -0.55 0.09 3.08; O 0.99 2.71 -1.36; Sn -0.17 1.73 -2.72", "H's_wavenumbers_cm⁻¹": [3621, 1032, 511], "trapped_electrons'_Kohn–Sham_level_eV": {"r²SCAN": -0.72, "HSE06": -1.41, "DD-PBE0": -2.15, "HISS": -2.06, "HSE06, relaxed": -1.55}, "formation_energy_eV": {"r²SCAN": -0.38, "HSE06": -0.49, "DD-PBE0": -0.82, "HISS": -0.72, "HSE06, relaxed": -0.56}, "of_which_the_images'_correction_in_r²SCAN_eV": 0.07, "to_add_for_a_free_energy_eV": {"for its H, against 0.05 bar of H₂": {"100 °C": 0.43}}, "relaxed_at_+1,_in_r²SCAN_at_the_lower_cutoff": {"over_the_form_given_at_+1_eV": 0.78, "film's_furthest_atom_from_its_first_place_Å": 2.53}}], "level_(+1/−1)_from_the_conduction_edge_eV": {"r²SCAN": 0.74, "HSE06": 0.59, "DD-PBE0": 0.26, "HISS": 0.32, "HSE06, relaxed": 0.52}, "that_level_with_each_form_at_−1_eV": {"searched as H⁻ on metal": {"r²SCAN": 1.18, "HSE06": 0.96, "DD-PBE0": 0.63, "HISS": 0.64, "HSE06, relaxed": 0.88}, "searched as a hydroxyl beside two trapped electrons": {"r²SCAN": 0.74, "HSE06": 0.59, "DD-PBE0": 0.26, "HISS": 0.32, "HSE06, relaxed": 0.52}}, "stable_charge_at_the_conduction_edge,_before_any_hop": {"r²SCAN": "+1", "HSE06": "+1", "DD-PBE0": "+1", "HISS": "+1", "HSE06, relaxed": "+1"}, "those_methods_agree_on_it": true, "notes": ["In the first form at −1, in r²SCAN, the highest filled level lies over the conduction edge or within 0.3 eV of it, so in a larger cell the band may take its electrons.", "In the first form at −1, it settled outside the places or the bonding that were searched, and the values are for where it went.", "In the first form at −1, r²SCAN's search found a way under 0.2 eV high on which it gives electrons to the conduction band.", "In the first form at −1, the film doesn't go back once the defect is undone, but in r²SCAN stays 0.61 eV over where it began."], "note_on_the_runs": "A run of rough relaxations has up to four, with the time of all and the steps of the longest.", "run_times": ["rough r²SCAN relaxations of a search, in our DFT code, 66 runs (156 to 157 atoms): 63 to 3,173 s each on 4 vCPUs (AMD EPYC, AMD EPYC 9755, Intel Xeon).", "relaxations with a learned potential, and not DFT, 2 runs (157 atoms): 7 to 9 s each on one shared H100.", "r²SCAN relaxation and single point, in our DFT code, 5 runs (156 to 157 atoms): 185 to 386 s each on 8 vCPUs (Intel Xeon).", "single points in HSE06, DD-PBE0, HISS, with the search for lower states, in our DFT code, 4 runs (156 to 157 atoms): 34 to 50 s each on one H100.", "HSE06 relaxation and single point, in our DFT code, 4 runs (156 to 157 atoms): 22 to 25 s each on one H100.", "r²SCAN force constants by finite differences, in our DFT code, 3 runs (157 atoms): 252 to 479 s each on 8 vCPUs (AMD EPYC, AMD EPYC 9755).", "the molecule H₂ in each method, in our DFT code (2 atoms): 61 s on one H200.", "single points in r²SCAN, HSE06, DD-PBE0, HISS, with the search for lower states, in our DFT code (156 atoms): 114 s on one H100.", "single points in HSE06, with the search for lower states, in our DFT code (156 atoms): 35 s on one H100."]}